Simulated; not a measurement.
{"formula": "Ba4BiSbO", "space_group": "Cmcm", "property": "relaxed structure and formation energy", "method": {"name": "r²SCAN+rVV10", "program": "dft"}, "notes": ["A learned potential took the relaxation's first steps, and DFT finished it. No distortion of lower symmetry was looked for, except any that an order of spins or orbitals brings, so the crystal may be unstable against one.", "The values with spin–orbit coupling rest on a further run, with no atom moved. All the others leave it out.", "The hull is built from a list of measured and predicted phases of these elements, in the same method. Most of those were relaxed by a learned potential and then loosely by DFT, which in a few left the potential's cell as it was.", "Without spin–orbit coupling, which lowers free atoms of Tl, Pb, Bi and Po, the cohesive energy is too high.", "A label such as Ba1 counts that element's sites, in the structure's order.", "The formation energy is relative to bcc Ba, rhombohedral Bi, rhombohedral Sb and O₂ molecules.", "Its two gaps alone don't show whether spin–orbit coupling has inverted the bands.", "Without spin–orbit coupling, the gap in r²SCAN+rVV10 of a compound of Pb, Bi or Po can be far wider than the real one, as it is in PbTe and Bi₂Te₃.", "With spin–orbit coupling a gap in r²SCAN+rVV10 is usually too narrow, unless the bands are inverted, so it needn't be nearer the real one than the gap without."], "values": {"formation_energy_eV_per_atom": -1.768, "energy_above_hull_meV_per_atom": 7, "cohesive_energy_eV_per_atom": 4.21, "band_gap_eV": 0.87, "gap_is_direct": true, "least_direct_gap_eV": 0.87, "density_g_per_cm3": 5.83, "volume_Å3_per_atom": 36.44, "magnetic_order": "none", "formation_energy_with_spin_orbit_eV_per_atom": -1.761, "band_gap_with_spin_orbit_eV": 0.48, "least_direct_gap_with_spin_orbit_eV": 0.48, "dimensions_of_bonding": 3, "is_polar": false, "nearest_neighbours_Å": {"Ba–O": 2.64, "Ba–Sb": 3.47, "Ba–Bi": 3.6}, "neighbours": {"Ba1": "1 O at 3.43 Å, 3 Sb (1 at 3.47 and 2 at 3.79 Å) and 2 Bi at 3.78 Å", "Ba2": "1 O at 2.87 Å, 3 Bi (1 at 3.60 and 2 at 3.75 Å) and 2 Sb at 3.76 Å", "Ba3": "2 O at 2.64 Å (180° apart), 2 Sb at 3.64 Å and 2 Bi at 3.68 Å", "Bi": "9 Ba at 3.60 to 3.78 Å", "Sb": "9 Ba at 3.47 to 3.79 Å", "O": "6 Ba (4 at 2.64, 1 at 2.87 and 1 at 3.43 Å) [OBa₆ octahedron, uneven bonds, angles 86 to 94°]"}, "shortest_distances_of_other_pairs_Å": {"Ba–Ba": 3.72}, "lowest_mixture_of_other_formulas": [{"formula": "Ba4Bi2O", "space_group": "I4mm", "share_of_atoms": 0.5, "formation_energy_eV_per_atom": -1.729, "structure_is_from": "the Materials Project"}, {"formula": "Ba4Sb2O", "space_group": "I4mm", "share_of_atoms": 0.5, "formation_energy_eV_per_atom": -1.814, "structure_is_by_analogy": true}], "energy_above_that_mixture_meV_per_atom": 4}, "structure": {"cell": {"a": 7.437, "b": 18.436, "c": 7.442}, "sites": [["Ba", "4c", 0, 0.0743, 0.25], ["Ba", "4c", 0, 0.4157, 0.25], ["Ba", "8d", 0.25, 0.25, 0], ["Bi", "4c", 0, 0.6108, 0.25], ["Sb", "4c", 0, 0.8864, 0.25], ["O", "4c", 0, 0.2603, 0.25]], "relaxed_in": "r²SCAN+rVV10", "before_relaxation": {"source": "a calculated one from the Alexandria database", "space_group": "Cmcm", "cell": {"a": 7.552, "b": 18.728, "c": 7.562}, "sites": [["Ba", "4c", 0, 0.0714, 0.25], ["Ba", "4c", 0, 0.4148, 0.25], ["Ba", "8d", 0.25, 0.25, 0], ["Bi", "4c", 0, 0.6109, 0.25], ["Sb", "4c", 0, 0.8857, 0.25], ["O", "4c", 0, 0.2641, 0.25]]}}, "notes_on_the_results": {"notes": ["The crystal lies 7 meV per atom above another structure of this formula, one from OQMD in space group I4mm. That structure has a formation energy of −1.774 eV per atom and 36.6 Å³ per atom, and is listed with 7 atoms in its primitive cell. On its own mesh of k-points, that structure's gap is 1.0 eV in r²SCAN+rVV10 (a full calculation, which looks between those k-points, may find it up to 1 eV narrower, or closed).", "No moments survive from a start with parallel spins.", "The band gap is direct, at the zone-boundary point k = (0, 1, 0). Here k is in the reciprocal axes of the conventional cell."], "on_the_method": {"known_error": "On compounds with a large volume per atom in our tests, it missed measured formation enthalpies by 0.06 eV per atom and volumes by 1.7% on average. Its competing phases and elements may have used any of our builds. Put on one zero, their energies agreed within 0.13 meV per atom in nine of ten, but about one magnetic run in fifty ended in another state."}}, "run_times": {"relaxation_and_ground_state": ["The learned potential PET-MAD, first guess at the structure, which DFT may not use (14 atoms): 10 s on 4 vCPUs (AMD EPYC).", "r²SCAN+rVV10 single point, 2 runs (14 atoms): 14 s (36 k-points) and 26 s (3×3×3 k-mesh, spin-polarised) on 4 vCPUs (AMD EPYC).", "r²SCAN+rVV10 relaxation, 2 runs (14 atoms): 12 s (72 k-points, 2 steps) and 15 s (36 k-points, 7 steps) on 16 vCPUs (AMD EPYC).", "r²SCAN+rVV10 single point with band energies, 6 runs (14 atoms, 72 k-points): from 9 s (bands at 4 k-points) to 17 s (bands at 63 k-points) on 16 vCPUs (AMD EPYC), summing to 64 s.", "r²SCAN+rVV10+SOC single point with band energies, 2 runs (14 atoms, 36 k-points): 22 s (bands at 10 k-points) and 27 s (with a search for the band edges over many further k-points) on 16 vCPUs (AMD EPYC).", "Together these used 41 vCPU-minutes."]}}